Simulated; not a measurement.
{"formula": "PbFe3O(PO4)3", "space_group": "P2_1/m", "property": "effective masses", "method": {"name": "r²SCAN+U without spin–orbit coupling or phonons, as the bare bands' conductivity masses, averaged over each edge's carriers at 300 K", "program": "The DFT code and BoltzTraP2 26.3.1"}, "notes": ["A carrier's mass is the harmonic mean over directions.", "The distance to the next band is the least at one k-point, among the states within 0.1 eV of the edge.", "A density-of-states mass is that of one band with both spins which would hold as many carriers.", "Spin–orbit coupling on its heavy atoms can change the masses markedly.", "The moments are held in their order, which a real crystal may have lost at 300 K. Another order, even of nearly the same energy, can halve or double a heavy mass.", "Values are capped at 50 mₑ. A heavier mass is only rough, and the interpolation's noise can make it far too light.", "These masses can depend strongly on the U, and with the same U two codes differed by a quarter in one of our tests. Real carriers in such a crystal may hop as small polarons, which are left out.", "Coordinates of k are in the reciprocal axes of the conventional cell.", "The remaining notes are on the crystal's structure and ground state.", "In our tests on oxides, the gap in r²SCAN with a U missed measured ones by 0.5 eV on average, and was about as often too wide as too narrow.", "r²SCAN+U can choose the wrong magnetic order, or give one to a crystal that really has none."], "caution": "Some of these results are doubtful; see the notes after them.", "values": {"electron_mass_mₑ": 4.5, "electron_masses_by_direction_mₑ": {"along b": 1.5, "normal to the ab plane": "over 50", "along a": "over 50"}, "electron_density_of_states_mass_mₑ": 5.3, "effective_density_of_conduction_states_at_300_K_per_cm3": 3.1e+20, "conduction_bottom_at": "zone-boundary point k = (0, 0, 0.5)", "distance_to_the_next_conduction_band_of_its_spin_eV": 0.0, "distance_to_the_conduction_bottom_of_the_other_spin_eV": 0.63, "hole_mass_mₑ": 2.8, "hole_masses_by_direction_mₑ": {"along b": 1.6, "along a": 2.4, "normal to the ab plane": 29}, "hole_density_of_states_mass_mₑ": 3.2, "effective_density_of_valence_states_at_300_K_per_cm3": 1.4e+20, "valence_top_at": "near k = (0, 0.42, 0)", "distance_to_the_next_valence_band_of_its_spin_eV": 0.0, "distance_to_the_valence_top_of_the_other_spin_eV": 0.11}, "structure": {"cell": {"a": 7.615, "b": 6.385, "c": 10.411, "beta": 99.86}, "sites": [["Pb", "2e", 0.3359, 0.25, 0.7991], ["Fe", "2a", 0, 0, 0], ["Fe", "2e", 0.3466, 0.25, 0.1959], ["Fe", "2e", 0.7879, 0.25, 0.4414], ["P", "2e", 0.2161, 0.25, 0.4785], ["P", "2e", 0.6862, 0.25, 0.1152], ["P", "2e", 0.7458, 0.25, 0.7633], ["O", "2e", 0.0223, 0.25, 0.406], ["O", "2e", 0.122, 0.25, 0.0903], ["O", "2e", 0.3439, 0.25, 0.382], ["O", "2e", 0.4933, 0.25, 0.0416], ["O", "2e", 0.6535, 0.25, 0.2583], ["O", "2e", 0.7963, 0.25, 0.6286], ["O", "2e", 0.9205, 0.25, 0.8673], ["O", "4f", 0.2103, 0.5538, 0.9124], ["O", "4f", 0.2505, 0.0579, 0.5702], ["O", "4f", 0.3685, 0.5614, 0.2109]], "relaxed_in": "r²SCAN+U (U = 2.5 eV on Fe)", "starting_structure": "a calculated one from the Materials Project"}, "ground_state": {"method": "r²SCAN+U", "program": "dft", "energy_above_hull_meV_per_atom": 0, "magnetic_order": "ferrimagnetic", "kind_of_order_is_decided_in_this_method": false}, "notes_on_the_results": {"notes": ["Electrons, whose edge lies at the zone-boundary point k = (0, 0, 0.5): 1.50 mₑ along b, 430 normal to the ab plane and 610 along a, with a harmonic mean of 4.46. Their density-of-states mass, that of one band with both spins which would hold as many carriers as all their valleys do, is 5.33 mₑ. At the edge's own wavevector, the next band of its spin lies 0.06 eV higher. Among the states within 0.1 eV of the edge, that vertical distance falls to zero. The other spin's edge lies about 0.63 eV higher.", "The remaining notes are on the crystal's structure and ground state.", "The magnetic order is undecided, since the lowest states are too close to rank with confidence."], "on_the_method": {"known_error": "We have no test on magnets or on bands as narrow as its electrons', whose masses depend strongly on the functional and the U, and whose real carriers often hop as small polarons."}}, "run_times": {"this_property": ["r²SCAN+U single point with band energies, 9 runs (40 atoms, 72 k-points, spin-polarised): from 31 s (bands at 1 k-point) to 2.6 min (bands at 160 k-points) on 16 vCPUs (AMD EPYC), summing to 16 min.", "BoltzTraP2, band interpolation and Boltzmann transport (40 atoms, 27 bands, 765 irreducible k-points): 45 s on 4 vCPUs (AMD EPYC).", "Together these used 4.3 vCPU-hours."]}}